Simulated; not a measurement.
{"formula": "VO2", "space_group": "P4_2/mnm", "property": "barrier to an ion's migration", "of": {"ion": "O", "charge": -2, "mechanism": "vacancy", "path": "the easiest"}, "method": {"name": "r²SCAN+U (U = 1 eV on V) in a supercell, on paths from nudged elastic bands in the learned potential PET-OMat", "program": "The DFT code, with UPET 0.3.1 and ASE 3.30 for the paths", "known_error": "For doubly charged ions in magnets we have compared only two barriers with measurements, and r²SCAN+U was within the measured range for Co in CoO, and 0.4 eV above it for Ni in NiO, where half of that came from a saddle that ended in a higher electronic state."}, "notes": ["The barrier is the least energy, above the lowest form of one isolated vacancy, at which the hops that were found join into an endless path. The energy to make the vacancy, its binding to other defects, and zero-point motion are left out.", "The supercell has 48 atoms and repeats every 8.7 Å, with the crystal's lattice held. The vacancy is made by removing O²⁻, against a uniform background charge, so no polaron goes with it.", "The potential's own values come from structures that the learned potential PET-OMat relaxed and DFT didn't. The potential was trained on PBE, and has no notion of charge.", "Fixed settings of the search for hops, unless a run says otherwise: BFGS relaxes the defect's forms to 0.015 eV/Å or for 150 steps, whichever comes first. A band starts with 5 to 9 images between its ends, and has springs of 1 eV/Å² and the improved tangent. FIRE moves it to 0.3 eV/Å or for 25 steps, and then, with its top image climbing and looser limits for the others, to 0.04 eV/Å or for 80 steps. A band that passes a resting place is split there. A top image that hasn't settled is then moved on its own, by BFGS. A hop is given up if its ends relax to other places, if over 0.12 eV/Å is left on its top image, or if an atom jumps over 2.2 Å between images. In a larger cell BFGS relaxes each form and saddle to 0.01 eV/Å or for 110 steps, with a saddle kept from moving along its band. Any band still running 120 minutes into the search is stopped, and so is any relaxation at 180 minutes.", "Fixed settings of DFT's correction of a hop: it takes up to 10 quasi-Newton steps, which start from the potential's force constants and move no atom over 0.2 Å. They end once the next is predicted to change the energy by under 0.02 eV, or 0.06 after the last that is allowed, and that change is added. A saddle whose first forces reach 0.15 eV/Å (rms) is also tested by a step off it.", "The remaining notes are on the crystal's structure and ground state.", "A measured crystal that otherwise matches it is reported with a distortion to a lower symmetry, which the calculated one lacks.", "r²SCAN+U can choose the wrong magnetic order, or give one to a crystal that really has none.", "A U can give moments to a compound with one d electron that really has none, as it does the metal SrVO₃, and VO₂, whose ions really pair."], "caution": "Some of these results are doubtful; see the notes after them.", "structure": {"cell": {"a": 4.44, "c": 2.991}, "sites": [["V", "2a", 0, 0, 0], ["O", "4f", 0.2982, 0.2982, 0]], "relaxed_in": "r²SCAN+U (U = 1 eV on V)", "starting_structure": "a calculated one from the Materials Project"}, "values": {"barrier_eV": 0.67, "path_crosses_the_crystal": "in all three directions", "hops_calculated_in_DFT": [{"between": "two O sites", "length_Å": 2.71, "saddle_above_the_lowest_form_eV": 0.67}], "neighbours_of_the_moving_ion": {"at_the_limiting_saddle": "1 V at 1.69 Å, 2 more V at 2.31 to 2.40 Å and 5 O at 2.43 to 2.69 Å", "nearest_other_atom_there": "V at 3.02 Å", "nearest_V_there_had_they_not_moved": "1.50 Å", "nearest_V_when_it_is_on_its_lattice_site": "3 at 1.87 to 1.96 Å"}, "by_the_learned_potential_alone": {"barrier_without_size_correction_eV": 1.14, "energies_along_the_limiting_hop_without_size_correction_eV": [0.0, 0.42, 0.97, 1.14, 0.89, 0.29, 0.0], "limiting_hop_bows_by_Å": 0.3}}, "ground_state": {"method": "r²SCAN+U", "program": "dft", "energy_above_hull_meV_per_atom": 0, "magnetic_order": "ferromagnetic"}, "notes_on_the_results": {"notes": ["The barrier isn't corrected for the strain between the defect and its periodic copies, which is often worth 0.1 eV. The potential's correction, from a cell of 288 atoms (14.9 Å), wasn't applied, since the potential is too far from r²SCAN+U here. By a sum over point charges, the charge's interaction with its copies makes the barrier too high by about 0.9 eV divided by the static permittivity, which wasn't calculated.", "The supercell's net moment is 16.0 μB with the vacancy at rest, and 16.0 at the saddle. Each was started from one pattern of spins, and other states of the spins or orbitals, which weren't searched, could shift the barrier. With a U and so small a gap there are many such states, so the two cells may have ended in unlike ones.", "On the potential's vacancy and saddle, r²SCAN+U found forces of 0.40 eV/Å (rms). Relaxing them in r²SCAN+U moved atoms by up to 0.15 Å. That took 3 steps for the vacancy and 4 steps for the saddle.", "To the potential this lattice is squeezed, with a mean pressure of 11.8 GPa, which can shift its own values. PET-OMat learned the oxides and fluorides of V with a Hubbard U. PET-OMat takes no spins as input, and learned mostly from parallel ones.", "In the supercell the potential has 1.14 eV for the saddle that limits its own easiest path, and on the same structures, with no atom moved, a second potential, MACE-MPA-0, has 0.88 eV.", "The search follows a limited number of forms and hops, and can miss a lower path. Of 6 candidate hops, 3 were followed to a saddle."]}, "run_times": {"this_property": ["The learned potential PET-OMat, relaxations and nudged elastic bands for a vacancy's hops (47 atoms, at least 3 paths, minima and saddles relaxed again with 287 atoms): 1.9 min on 16 vCPUs (Intel Xeon).", "The learned potential PET-OMat, finite-difference Hessian to precondition DFT's steps, 2 runs (47 atoms): 28 to 30 s each on 4 vCPUs (AMD EPYC).", "r²SCAN+U single point, 4 runs (47 atoms, 2×2×2 k-mesh, spin-polarised, charged cell): 94 s to 2.4 min each on 4 vCPUs, summing to 7.8 min.", "r²SCAN+U single point, 6 runs (47 atoms, 2×2×2 k-mesh, spin-polarised, charged cell): 72 to 84 s each on 16 vCPUs (AMD EPYC), summing to 7.9 min.", "Together these used 3.2 vCPU-hours."]}}